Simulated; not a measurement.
{"formula": "HfRhAu", "space_group": "P4/nmm", "property": "plasma frequency and Fermi velocity", "method": {"name": "r²SCAN", "program": "The DFT code and BoltzTraP2 26.3.1", "known_error": "In our tests on 28 metals, its plasma frequencies missed the measured ones by 13% in the median and were mostly too high, most of all in the magnets Fe and FeSn, at 1.7 and 2.6 times the measured."}, "notes": ["BoltzTraP2 interpolated the bands from 1245 irreducible k-points. The sums over the Fermi surface are at 300 K, without spin–orbit coupling. The plasma frequency is Drude's, unscreened. All electrons are taken to have one mean free path λ, which isn't calculated. Correlations that make electrons heavier are left out."], "structure": {"origin_choice": 2, "cell": {"a": 3.443, "c": 8.775}, "sites": [["Hf", "2c", 0.25, 0.25, 0.2271], ["Rh", "2c", 0.25, 0.25, 0.9057], ["Au", "2c", 0.25, 0.25, 0.5866]], "relaxed_in": "r²SCAN", "starting_structure": "a calculated one from the Open Quantum Materials Database"}, "values": {"plasma_frequency_eV": 4.49, "rms_fermi_velocity_1e5_m_per_s": 5.26, "resistivity_times_mean_free_path_1e-16_ohm_m2": 13.7, "lowest_plasma_frequency_eV": 3.48, "highest_plasma_frequency_eV": 4.91, "resistivity_times_mean_free_path_along_best_axis_1e-16_ohm_m2": 11.9, "resistivity_times_mean_free_path_along_worst_axis_1e-16_ohm_m2": 19.6}, "ground_state": {"method": "r²SCAN", "program": "dft", "energy_above_hull_meV_per_atom": 53, "magnetic_order": "none"}, "notes_on_the_results": {"notes": ["The plasma frequency is 4.91 eV in the ab plane and 3.48 along c, with a root mean square of 4.49. On their own k-mesh, these sums have 0.48 states per eV and atom at the Fermi level.", "The resistivity times λ is 11.9 × 10⁻¹⁶ Ω m² in the ab plane and 19.6 along c, with a harmonic mean of 13.7."]}, "run_times": {"this_property": ["r²SCAN single point with band energies, 5 runs (6 atoms, 384 k-points): from 8 s (bands at 84 k-points) to 17 s (bands at 320 k-points) on 4 vCPUs (AMD EPYC), summing to 66 s.", "r²SCAN single point with band energies, 2 runs (6 atoms, 384 k-points): 11 s (bands at 480 k-points) and 17 s (bands at 1,245 k-points) on 16 vCPUs (Intel Xeon).", "BoltzTraP2, band interpolation and Boltzmann transport, 4 runs (6 atoms, 4 bands): from 7 s (84 irreducible k-points) to 14 s (1,245 irreducible k-points) on 4 vCPUs (Intel Xeon), summing to 37 s.", "Together these used 14 vCPU-minutes."]}}